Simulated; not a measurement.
{"material": "amorphous Ge₂₅Sb₁₄Ga₆Se₅₅", "nominal_atomic_percent": {"Ga": 6.0, "Ge": 25.0, "Sb": 14.0, "Se": 55.0}, "how_its_cells_were_made": "A learned potential (a NEP) cooled 6 melts of about 100 atoms (starting temperature 1200 K) at 0.7 K/ps, under 0.3 GPa, and another, PET-MAD, annealed them. VASP, in r²SCAN+rVV10 without spin, then relaxed each glass's atoms and volume at 0 K. The melts were cooled under a load, which was chosen to bring six trial glasses near their measured densities. So fast a quench leaves more disorder than a real glass has, and the composition may really crystallise or unmix.", "cells": 6, "density": {"method": "The volume that VASP's r²SCAN+rVV10 gave after the learned potential's quench.", "known_error": "It was about 4% under the measured density in 32 chalcogenide glasses and films.", "g_per_cm3": 4.87}, "thermal_conductivity": {"method": "Calculated by the harmonic theory of Allen and Feldman, in r²SCAN+rVV10 without spin, by our plane-wave PAW DFT code. That relaxed each cell's atoms again at its volume, to 0.003 eV/Å, and found its force constants by perturbation theory, at 420 eV and Γ. They were interpolated to 4×4×4 wavevectors, with the long-ranged forces of the Born charges. Those forces are left out in cells 2 and 6, and the levels there are smeared by 0.05 eV. A mode's diffusivity sums its couplings to the others by the heat flux, and we gave that sum's delta function a Gaussian's standard deviation of 0.38 to 0.4 meV, which is four spacings of the lower half of the modes. The modes have Bose–Einstein statistics, and the structure is frozen at every temperature. Anharmonicity, the long free paths of sound waves, any electrons' heat and a film's interfaces are left out.", "known_error": "It usually reads low, and it failed its check on changes. For about 35 chalcogenide glasses and films at room temperature, it gave a median of about 0.75 of the measured value, and 0.6 to 1.15 for eight in ten. Most bulk selenides read about 0.7, as did Ge₂Sb₂Te₅, the best-measured film, while one laboratory's films and two Te-rich glasses mostly read high. It followed the changes among bulk Ge–Ga–Se glasses, but among like tellurides it did worse than assuming none. Other temperatures are unchecked, and many such glasses soften or crystallise below 600 K.", "numerical_tests": "In tests on about ten chalcogenide cells, another k-point moved the value at 300 K by up to 4%, and the recommended 500 eV by about 1% at most. Leaving out the Born charges' forces lowered it by 2 to 6%. VASP's force constants, with our own sum, gave 7% more in one cell. Twice the atoms moved GeSe₂'s by −1 ± 3%.", "at_300_k_w_per_m_k": 0.177, "its_standard_error_over_the_cells": 0.004, "by_cell_at_300_k_w_per_m_k": {"1": 0.17, "2": 0.168, "3": 0.186, "4": 0.184, "5": 0.183, "6": 0.168}, "thermal_diffusivity_at_300_k_mm2_per_s": 0.126, "by_temperature_w_per_m_k": {"100 K": 0.158, "150 K": 0.169, "200 K": 0.173, "250 K": 0.175, "300 K": 0.177, "400 K": 0.178, "500 K": 0.179, "600 K": 0.179}, "notes_on_the_results": {"cautions": ["Cell 6: Its response to a field was very uneven, or off by over 10% by the program's estimate, so it was run again without the field."]}}, "minimum_thermal_conductivity": {"method": "Cahill and Pohl's formula, for comparison, with the speeds of sound from Voigt's averages of VASP's r²SCAN+rVV10 elastic constants. For those a learned potential proposed how the ions follow a strain.", "known_error": "It reads high. For about 35 chalcogenides, the value at 300 K was a median 1.3 times the measured one, and 1.1 to 2.1 for eight in ten. Such cells' Young's moduli average about 14% under the measured ones, so the speeds are probably a little low.", "longitudinal_and_transverse_speeds_km_per_s": [2.55, 1.39], "at_300_k_w_per_m_k": 0.31, "at_high_temperature_w_per_m_k": 0.32}, "thermodynamics": {"method": "Our harmonic sums over the same r²SCAN+rVV10 modes of our DFT code, at constant volume.", "known_error": "They weren't checked against measurements. They leave out anharmonicity, expansion, the glass transition and the configurational entropy.", "heat_capacity_j_per_g_k": {"100 K": 0.215, "150 K": 0.254, "200 K": 0.273, "250 K": 0.282, "300 K": 0.288, "400 K": 0.293, "500 K": 0.296, "600 K": 0.298}, "vibrational_entropy_at_300_k_j_per_k_and_mole_of_atoms": 41.3, "zero_point_energy_mev_per_atom": 25.4}, "vibrations": {"method": "Our sums over the same harmonic r²SCAN+rVV10 modes and Allen–Feldman diffusivities of our DFT code, with the cells pooled. A participation ratio is 1 where all atoms share a mode's energy equally.", "known_error": "They weren't checked against measurements. In four cells of various glasses, VASP's wavenumbers agreed within about 5 cm⁻¹ (root mean square). So small a cell describes the lowest band poorly, and overstates a localised mode's participation ratio.", "columns": ["per cent of the modes", "their mean diffusivity in mm²/s", "per cent of the conductivity at 300 K", "their mean participation ratio at Γ", "per cent of the infrared intensity at Γ, by the Born charges of cells 1, 3, 4 and 5"], "by_wavenumber_per_cm": {"0 to 20": [1.8, 0.566, 8.3, 0.38, 0.3], "20 to 40": [7.3, 0.341, 20.7, 0.47, 2.4], "40 to 60": [10.3, 0.241, 20.6, 0.46, 3.3], "60 to 80": [11.4, 0.179, 16.8, 0.47, 4.5], "80 to 100": [11.3, 0.132, 12.2, 0.45, 6.3], "100 to 120": [8.5, 0.095, 6.5, 0.38, 7.5], "120 to 140": [5.0, 0.059, 2.4, 0.24, 7.1], "140 to 160": [5.0, 0.045, 1.8, 0.17, 8.5], "160 to 180": [6.3, 0.047, 2.3, 0.21, 12.2], "180 to 200": [7.9, 0.052, 3.2, 0.24, 12.6], "200 to 220": [7.2, 0.041, 2.3, 0.19, 9.6], "220 to 240": [5.2, 0.028, 1.1, 0.14, 8.0], "240 to 260": [4.5, 0.026, 0.9, 0.12, 7.1], "260 to 280": [4.3, 0.023, 0.7, 0.1, 5.5], "280 to 300": [3.2, 0.012, 0.3, 0.07, 4.2], "300 to 320": [0.8, 0.004, 0.0, 0.04, 0.9]}}, "dielectric_response": {"method": "Perturbation theory in r²SCAN+rVV10 by our DFT code, on one shifted k-point, with the ions' part from the harmonic modes at Γ. One soft mode can dominate that part in a cell, so these are medians over cells 1, 3, 4 and 5.", "known_error": "These weren't checked against measurements, and defect levels in a quenched cell's gap can inflate them. In 99 chalcogenide cells the electronic constant was a median 6% above that of a method in VASP, and the static one 9%. In cells 1, 3, 4 and 5, the program warned that the k-points may be too few for this response.", "electronic_dielectric_constant": 10.4, "static_dielectric_constant": 23.7, "mean_born_charges_e": {"Ga": 2.62, "Ge": 2.19, "Sb": 2.64, "Se": -1.95}}, "run_times": ["r²SCAN+rVV10 relaxation, perturbation theory with a field and Allen–Feldman sums in our DFT code, 5 runs (100 atoms): 3,348 to 3,753 s each on 16 vCPUs (AMD EPYC).", "r²SCAN+rVV10 relaxation, perturbation theory and Allen–Feldman sums in our DFT code, 2 runs (100 atoms): 3,463 to 4,919 s each on 16 vCPUs (AMD EPYC)."]}